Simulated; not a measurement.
{"formula": "MgPtZn2", "space_group": "Pnma", "property": "Bader charges", "method": {"name": "r²SCAN, with Bader's analysis of the density", "program": "our DFT code", "known_error": "In our tests on over 100 crystals, our DFT code's and VASP's mean charges of an element differed by 0.01 e in the median, and by about 0.3 e at most, in perchlorates, where our DFT code's match a calculation with all the electrons."}, "notes": ["A Bader charge is not an oxidation state: in a salt it's usually smaller, and in an alloy it also counts how the atoms share the space.", "Our own script averages the atoms' charges, and gives any maximum of the density on a bond between two like atoms of a non-metal or metalloid to those atoms.", "Electrons between the atoms, as in an electride, count as an atom's unless the density has a maximum there.", "The values leave out spin–orbit coupling."], "caution": "The crystal's structure or ground state is in some doubt; see the notes after the results.", "structure": {"cell": {"a": 7.006, "b": 7.757, "c": 4.952}, "sites": [["Mg", "4c", 0.0235, 0.25, 0.1073], ["Pt", "4c", 0.3695, 0.25, 0.8927], ["Zn", "8d", 0.168, 0.0501, 0.6006]], "relaxed_in": "r²SCAN", "starting_structure": "a calculated one from the Alexandria database"}, "values": {"mean_charges_e": {"Mg": 1.58, "Pt": -1.92, "Zn": 0.17}, "mean_basin_volumes_Å3": {"Mg": 6.7, "Pt": 28.3, "Zn": 16.2}}, "ground_state": {"method": "r²SCAN", "program": "our DFT code", "energy_above_hull_meV_per_atom": 23, "magnetic_order": "none"}, "notes_on_the_results": {"notes": ["The remaining notes are on the crystal's structure and ground state.", "Another structure of this formula, one from OQMD in space group I4/mmm, lies 19 meV per atom below the crystal."]}, "run_times": {"this_property": ["Our DFT code, r²SCAN single point with Bader charges (16 atoms, 350 k-points): 30 s on 16 vCPUs (Intel Xeon)."]}}